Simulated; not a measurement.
{"formula": "Hg3Ni3PdO8", "space_group": "C2/m", "property": "relaxed structure and formation energy", "method": {"name": "r²SCAN+U (U = 2.4 eV on Ni)", "program": "dft", "known_error": "On oxides and halides with a U in our tests, it missed measured formation enthalpies by 0.03 eV per atom and volumes by 1% on average. Its competing phases and elements may have used any of our builds. Put on one zero, their energies agreed within 0.13 meV per atom in nine of ten, but about one magnetic run in fifty ended in another state."}, "notes": ["A learned potential took the relaxation's first steps, and DFT finished it. No distortion of lower symmetry was looked for, except any that an order of spins or orbitals brings, so the crystal may be unstable against one.", "The values with spin–orbit coupling rest on a further run, with no atom moved and the spins started along c. All the others leave it out.", "The hull is built from a list of measured and predicted phases of these elements, in the same method. Most of those were relaxed by a learned potential and then loosely by DFT, which in a few left the potential's cell as it was.", "The energies of the metals with a U, and of O₂, F₂ and Cl₂, each have a shift that is fitted to measured formation enthalpies.", "A label such as Hg1 counts that element's sites, in the structure's order.", "Our list of phases has no other structure of this formula, so none was compared.", "Its gap is called direct or indirect in the zone of the magnetic cell, which is twice as large as the crystal's primitive cell and folds its bands.", "In our tests on oxides of divalent Mn or Ni, the gap in r²SCAN with a U was mostly too narrow, by up to 1.8 eV.", "r²SCAN+U can choose the wrong magnetic order, or give one to a crystal that really has none."], "structure": {"cell": {"a": 10.683, "b": 6.141, "c": 7.93, "beta": 132.67}, "sites": [["Hg", "2a", 0, 0, 0], ["Hg", "4e", 0.25, 0.25, 0], ["Ni", "2d", 0, 0.5, 0.5], ["Ni", "4f", 0.25, 0.25, 0.5], ["Pd", "2c", 0, 0, 0.5], ["O", "4i", 0.2383, 0, 0.3163], ["O", "4i", 0.2501, 0, 0.6767], ["O", "8j", 0.0128, 0.2447, 0.6788]], "relaxed_in": "r²SCAN+U (U = 2.4 eV on Ni)", "before_relaxation": {"source": "a calculated one from the Alexandria database", "space_group": "C2/m", "cell": {"a": 10.848, "b": 6.226, "c": 7.946, "beta": 132.22}, "sites": [["Hg", "2a", 0, 0, 0], ["Hg", "4e", 0.25, 0.25, 0], ["Ni", "2d", 0, 0.5, 0.5], ["Ni", "4f", 0.25, 0.25, 0.5], ["Pd", "2c", 0, 0, 0.5], ["O", "4i", 0.2391, 0, 0.3167], ["O", "4i", 0.2486, 0, 0.6788], ["O", "8j", 0.0107, 0.2454, 0.6782]]}}, "values": {"formation_energy_eV_per_atom": -0.761, "energy_above_hull_meV_per_atom": 49, "band_gap_eV": 0.72, "gap_is_direct": false, "least_direct_gap_eV": 0.83, "density_g_per_cm3": 8.79, "volume_Å3_per_atom": 12.75, "magnetic_order": "antiferromagnetic", "kind_of_order_is_decided_in_this_method": true, "net_moment_μB_per_formula_unit": 0.0, "formation_energy_with_spin_orbit_eV_per_atom": -0.766, "band_gap_with_spin_orbit_eV": 0.71, "dimensions_of_bonding": 3, "is_polar": false, "nearest_neighbours_Å": {"Pd–O": 2.01, "Hg–O": 2.03, "Ni–O": 2.06}, "neighbours": {"Hg1 and Hg2": "2 O at 2.03 to 2.04 Å (180° apart) [4 more O at 2.99 to 3.04 Å]", "Ni1 and Ni2": "6 O at 2.06 to 2.12 Å [NiO₆ octahedron, angles 80 to 100°]", "Pd": "6 O at 2.01 Å [PdO₆ octahedron, angles 83 to 97°]", "O1": "1 Hg at 2.03 Å and 3 Ni (2 at 2.06 and 1 at 2.10 Å)", "O2": "1 Pd at 2.01 Å and 2 Ni at 2.08 Å", "O3": "1 Pd at 2.01 Å, 1 Hg at 2.04 Å and 2 Ni at 2.06 and 2.12 Å"}, "shortest_distances_of_other_pairs_Å": {"Hg–Hg": 3.07, "Ni–Ni": 3.07, "Ni–Pd": 3.07, "Hg–Ni": 3.3, "Hg–Pd": 3.3}, "lowest_mixture_of_other_formulas": [{"formula": "HgO", "space_group": "Pnma", "share_of_atoms": 0.356, "formation_energy_eV_per_atom": -0.477, "structure_is_from": "the Materials Project"}, {"formula": "Ni7O8", "space_group": "Fm-3m", "share_of_atoms": 0.333, "formation_energy_eV_per_atom": -1.166, "structure_is_from": "our own calculations"}, {"formula": "HgPd3O6", "space_group": "Cmmm", "share_of_atoms": 0.222, "formation_energy_eV_per_atom": -0.637, "structure_is_from": "OQMD"}, {"formula": "NiO", "space_group": "Fm-3m", "share_of_atoms": 0.089, "formation_energy_eV_per_atom": -1.234, "structure_is_from": "the Materials Project"}], "energy_above_that_mixture_meV_per_atom": 49}, "notes_on_the_results": {"notes": ["Through its 6 O, each Ni shares edges with 4 Ni and 2 Pd. Through its 6 O, Pd shares edges with 6 Ni. That count leaves out Hg.", "The formation energy is relative to solid Hg, Ni's fitted energy, fcc Pd (ferromagnetic in r²SCAN, unlike the real metal; the moments lower that metal by about 10 meV per Pd atom) and O₂'s fitted energy.", "Occupations of the d shells' natural orbitals, out of 1 for each spin, with U = 2.4 eV on Ni: Ni1, majority 1.00 × 3, 0.99 × 2 and minority 0.99 × 3, 0.15, 0.14; Ni2, majority 1.00 × 3, 0.99 × 2 and minority 1.00, 0.99 × 2, 0.18, 0.12."]}, "run_times": {"relaxation_and_ground_state": ["The learned potential PET-OMat, first guess at the structure, which DFT may not use (15 atoms): 8 s on 4 vCPUs (Intel Xeon).", "r²SCAN+U single point, 4 runs (15 atoms): from 16 s (100 k-points, light settings) to 28 s (96 k-points, spin-polarised, light settings) on 4 vCPUs (Intel Xeon), summing to 88 s.", "r²SCAN+U single point, 13 runs (spin-polarised): from 9 s (15 atoms, 100 k-points, light settings) to 2.5 min (30 atoms, 96 k-points) on 16 vCPUs (Intel Xeon), summing to 9.0 min.", "r²SCAN+U search for the lowest filling of the orbitals (15 atoms, 16 k-points, spin-polarised, light settings): 37 s on 4 vCPUs (Intel Xeon).", "r²SCAN+U relaxation, 2 runs (spin-polarised): 28 s (15 atoms, 100 k-points, 6 steps) and 69 s (30 atoms, 96 k-points, 4 steps) on 16 vCPUs (Intel Xeon).", "r²SCAN+U single point with band energies, 3 runs (30 atoms, spin-polarised): from 36 s (36 k-points, bands at 14 k-points) to 2.8 min (96 k-points, bands at 128 k-points) on 16 vCPUs (Intel Xeon), summing to 5.1 min.", "r²SCAN+U+SOC single point with band energies (30 atoms, 36 k-points, bands at 14 k-points): 1.7 min on 16 vCPUs (Intel Xeon).", "Together these used 4.8 vCPU-hours."]}}